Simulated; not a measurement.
{"property": "capture of carriers at a defect's level", "host": "monoclinic HfO₂", "formula": "HfO2", "space_group": "P2_1/c", "defect": "an interstitial Ni", "symbol": "Ni_i", "level": "(-1/-2)", "series": ["Capture at the levels of Ni_i in monoclinic HfO₂", "Capture at the (-1/-2) level of Ni_i in monoclinic HfO₂, alone and with a neighbouring defect", "Capture at the (-1/-2) level of interstitials in monoclinic HfO₂", "Capture at the (-1/-2) level of interstitial Ni, in several hosts"], "method": "Every value is calculated by DFT, and not measured, in our plane-wave PAW DFT code. Each is under its method's name: the screened hybrid HSE06; DD-r²SCAN, which is r²SCAN with a share of 1/ε∞ = 0.22 of unscreened exact exchange; the middle-range hybrid HISS; or plain r²SCAN, whose gap is too narrow. The cell has 144 sites, on r²SCAN's lattice, with one mean-value k-point and smooth cutoffs centred on 510 eV (HSE06 and HISS) and 540 eV (DD-r²SCAN and r²SCAN). Each charge's start came from a search of many sites, shapes and spins in r²SCAN and HSE06. HSE06 relaxed those starts. To find two states that a downhill path joins, one charge's structure is then given the other charge and relaxed. Each method relaxed both states at those spins, and followed each along the line through the minima, with closed shells kept unpolarised. Lower electronic states were searched for at both minima's structures, and not at the other points. The points take a looser SCF tolerance than the default, which moved a test's energy by under 0.2 meV. Where the carrier leaves its orbital on the defect, the difference of the two curves is extended as a straight line. Levels have Kumagai and Oba's correction (Phys. Rev. B 89, 195205), and count from that method's own band edges. The ions beyond the cell are added, as a second vibration that a point charge displaces, to the relaxation energies, Huang–Rhys factors, light, barriers and cross-sections. Cross-sections follow Alkauskas, Yan and Van de Walle (Phys. Rev. B 90, 075202), on each method's anharmonic curves. All take HSE06's electron–phonon coupling with the bands within 26 meV of the edge, uncorrected for the cell's charge, and a point charge's Sommerfeld factor at HSE06's harmonic mean mass. That analysis is by our own code. There is no spin–orbit coupling, dispersion term, vibrational entropy or narrowing of the gap by vibrations.", "lab_check": {"result": "This kind missed most of the marks that were set before it was compared with measurements. Only its levels passed. The figures are HSE06's, mostly for Si, Ge and GaN, and no gate oxide or silicon nitride was checked.", "levels": "Passed in HSE06 and DD-r²SCAN, and missed in the other two. 55 of 57 were found, and missed by 0.13 eV on average (10% of the gap), and by up to 0.67. DD-r²SCAN's missed by 0.13, HISS's by 0.18 and r²SCAN's by 0.28. Differences within a host missed by 0.14 eV, which is 90% of their mean size, though those over 0.2 eV had the right sign in 93% of pairs. The only three in oxides (Ga₂O₃ and ZnO) were all about 0.4 eV too shallow (34 to 71% of their depth). HSE06's gaps of GaN and AlN are 8% too narrow, and the other hybrids' 5 to 16% too wide. Oxides' gaps may be further off.", "relaxation_energies": "Missed. 20 were too large by 0.17 eV on average (53% of the measured mean), as an offset and not a factor, and the other hybrids' were larger still. In GaN about 0.07 eV of that comes from how the measured ones are defined. Changes within a host were good to 28%, and those over 0.1 eV had the right sign in 96% of pairs. Ten phonon energies were 37% too low, largely as they leave out the ions beyond the cell.", "light": "Missed. All 16 energies were too low, by 0.45 eV on average (17%; DD-r²SCAN's missed by 12% and HISS's by 11%) and by up to 1.3 in ZnO, though changes over 0.2 eV within a host all had the right sign. Ten widths in GaN were within 11% on average, but their order was unreliable.", "cross_sections": "Missed badly. 30 of 44 got a value. The 16 that release under three times their relaxation energy were off by a median factor of 10, and by up to 10⁵. The other 14 were off by a median factor of about 6,000, and by up to 10¹⁰ or more, nearly all too low, as were all 7 at attractive centres.", "barriers": "Missed. The cross-sections' own had a value for only 11, which missed by 0.02 eV on average, or as much as their size. Of the 16 classical barriers on the curves, 8 were under 0.1 eV, and the rest were 0.12 to 2.3 eV. So a high barrier or a small cross-section here doesn't show that the real capture is slow."}, "known_error": "A random sample, of 69 levels of 25 defects, was repeated in HSE06 in a cell about twice as large, at one k-point. In gaps over 2 eV the levels moved by 0.3% of the gap on average, the relaxation energies by 1.5% of their mean and the barriers by 5% of theirs. In narrower gaps those were 1.3%, 7% and 27%, the last mostly in a few cases. Cross-sections typically moved under twofold, but at worst by over 10⁵ (in Ge). By the later, fuller set of those repeats, about one in nine distances between the minima, and one in seven Huang–Rhys factors, moved by 10% or more. Searching 26 crossings in all coordinates changed their barriers by about 20% of their mean, and lowered 5 by over 0.1 eV. In a small cell, VASP's HSE06 repeated 172 sums of the two relaxation energies to 0.3% of their mean in the wider gaps, and to 0.5% in the narrower. In one more it ended in another electronic state, and was 55% higher. A barrier that rests on an extended curve is rough. Searching 47 defects again, with three times the random moves, found a state that was over 0.1 eV lower at 5 of their 154 stable charges (3%), all in oxides.", "definitions": "Q is the mass-weighted distance along the straight line from the higher charge's minimum (x = 0) to the lower's (x = 1). A charge's relaxation energy is its energy at the other's structure above its own minimum. Its phonon energy is from the cell's curvature along Q about that minimum, and its Huang–Rhys factor counts the phonons in its relaxation. A barrier on the curves is the least classical energy at which the two states meet, with the carrier at its band's edge. Tunnelling or a crossing off the line can make a real activation energy far lower, and a repulsive centre's field adds to it. Marcus's is (released − λ)²/4λ, for the mean relaxation energy λ, where the two are within twofold. A capture is inverted if it releases more than the final charge's relaxation energy. Light's energies are vertical ones, between the level and that band's edge. They're given where they lie in the gap and both charges keep the carrier on the defect, and don't show that it glows. A width is at half height, for a Gaussian. It takes one vibration along the line for all those in the cell, and so is narrower than they would give wherever soft and stiff ones both take part. A cross-section is for direct capture by many phonons alone, into one final structure, and is the coefficient over √(3kT/m), with the density-of-states mass. It leaves out capture through excited or hydrogen-like states, other vibrations, Auger capture and light, so a real one can be far larger. The carrier is taken to be in its band, though many oxides trap holes by themselves. A host's atom between the sites, with an empty site beside it, has sometimes just swung aside by about 1 Å, with its bonds whole. A small v is a vacancy.", "notes_with_values_in_HSE06_unless_they_name_another_method": ["In this host HSE06 traps a hole with no defect, about 0.11 eV from its band's edge. So a defect binds one only by as much as its level is deeper than that.", "Some of these results are doubtful; see the notes after them."], "band_gap_eV": {"HSE06": 5.72, "DD-r²SCAN": 6.58, "HISS": 6.58, "r²SCAN": 4.59}, "level_above_valence_band_eV": {"HSE06": 5.11, "DD-r²SCAN": 5.69, "HISS": 5.92, "r²SCAN": 4.12}, "distance_between_the_minima_u½Å": {"HSE06": 6.73, "DD-r²SCAN": 7.01, "HISS": 6.98, "r²SCAN": 6.49}, "longest_move_of_an_atom_Å": {"HSE06": 0.76, "DD-r²SCAN": 0.78, "HISS": 0.78, "r²SCAN": 0.74}, "part_of_each_relaxation_energy_from_ions_beyond_the_cell_eV": 0.28, "states": [{"charge": -1, "net_spin_μB": 1, "structure_in_HSE06": "One Ni lies between the sites, with 4 O at 1.94 to 2.31 Å and 5 Hf at 2.56 to 2.71 Å.", "relaxation_energy_eV": {"HSE06": 1.77, "DD-r²SCAN": 1.88, "HISS": 1.91, "r²SCAN": 1.63}, "phonon_energy_meV": {"HSE06": 29, "DD-r²SCAN": 29, "HISS": 30, "r²SCAN": 30}, "Huang_Rhys_factor": {"HSE06": 54.0, "DD-r²SCAN": 58.0, "HISS": 58.0, "r²SCAN": 49.0}}, {"charge": -2, "net_spin_μB": 0, "structure_in_HSE06": "One O lies between the sites, with 4 Hf at 2.07 to 2.55 Å and 3 O at 2.36 to 2.56 Å. One Ni lies between the sites, with 3 O at 1.95 to 2.18 Å and 6 Hf at 2.46 to 2.78 Å. A 3-fold site of O is empty, 1.06 Å from the O and 1.71 Å from the Ni. Those two atoms are 2.77 Å apart.", "relaxation_is_a_rough_one_from_an_extended_curve_in": "r²SCAN", "relaxation_energy_eV": {"HSE06": 1.31, "DD-r²SCAN": 1.46, "HISS": 1.45, "r²SCAN": 1.06}, "phonon_energy_meV": {"HSE06": 23, "DD-r²SCAN": 23, "HISS": 23, "r²SCAN": 23}, "Huang_Rhys_factor": {"HSE06": 48.0, "DD-r²SCAN": 54.0, "HISS": 54.0, "r²SCAN": 37.0}}], "electron_capture": {"reaction": "Ni_i(-1) + e⁻ → Ni_i(-2)", "centre": "repulsive", "energy_released_eV": {"HSE06": 0.61, "DD-r²SCAN": 0.89, "HISS": 0.65, "r²SCAN": 0.46}, "Marcus's_barrier_eV": {"HSE06": 0.14, "DD-r²SCAN": 0.09, "HISS": 0.16, "r²SCAN": 0.14}, "absorbed_light_that_frees_the_carrier_eV": {"HSE06": 2.38, "DD-r²SCAN": 2.77, "HISS": 2.56, "r²SCAN": 2.09}, "direct_multiphonon_cross_section_at_300_K_cm²": {"HSE06": 2.8e-20, "DD-r²SCAN": 1.1e-18, "HISS": 7.5e-21, "r²SCAN": 4.1e-20}, "its_range_among_the_hybrids_in_decades": 2.2, "in_HSE06": {"coupling_eV_per_u½Å": 0.017, "coupling_taken_at": "Ni_i(-2)", "Sommerfeld_factor_at_300_K": 0.009, "coefficient_at_300_K_cm³_per_s": 2.6e-13, "cross_section_cm²": {"150 K": 4.7e-24, "450 K": 8.5e-19}, "its_activation_energy_near_300_K_eV": 0.25}}, "hole_capture": {"reaction": "Ni_i(-2) + h⁺ → Ni_i(-1)", "centre": "attractive", "energy_released_eV": {"HSE06": 5.11, "DD-r²SCAN": 5.69, "HISS": 5.92, "r²SCAN": 4.12}, "barrier_rests_on_an_extended_curve_in": "HSE06, DD-r²SCAN and HISS", "barrier_on_the_curves_eV": {"HSE06": "over 2.5", "DD-r²SCAN": "over 2.5", "HISS": "over 2.5", "r²SCAN": "not found, as too few points count"}, "Marcus's_barrier_eV": {"HSE06": 2.07, "DD-r²SCAN": 2.42, "HISS": "over 2.5", "r²SCAN": 1.44}, "emitted_light_eV": {"HSE06": 3.34, "DD-r²SCAN": 3.81, "HISS": 4.01, "r²SCAN": 2.5}, "its_width_at_0_K_eV": {"HSE06": 0.44, "HISS": 0.45, "r²SCAN": 0.44}, "doubts_on_the_cross_section": "An attractive centre often captures much faster through its hydrogen-like states.", "direct_multiphonon_cross_section_at_300_K_cm²": {"HSE06": "under 1e-24", "DD-r²SCAN": "under 1e-24", "HISS": "under 1e-24"}, "in_HSE06": {"coupling_eV_per_u½Å": 0.02, "coupling_taken_at": "Ni_i(-2)", "Sommerfeld_factor_at_300_K": 30.0}}, "agreement_between_methods": {"the_level_lies": {"in the gap's upper half": "HSE06, DD-r²SCAN, HISS and r²SCAN"}, "the_lower_barrier_on_the_curves_is": {"the electron's": "HSE06, DD-r²SCAN and HISS"}, "the_electron's_capture_is": {"not inverted": "HSE06, DD-r²SCAN, HISS and r²SCAN"}, "the_hole's_capture_is": {"inverted": "HSE06, DD-r²SCAN, HISS and r²SCAN"}, "range_of_λ_among_the_hybrids_as_percent_of_its_mean": 9}, "atoms_in_HSE06": {"orbital_that_takes_the_carrier": "By Löwdin's projections at x = 0.43 and one k-point, which can make like atoms differ, it has 43% on Ni1 (mostly d), 11% on Hf3 (mostly d), 9% on O1 (mostly p) and 8% on Hf1 (mostly d), and 2% on the half of the atoms that is furthest from the defect.", "bonds_and_near_distances_that_change_most_Å_from_-1_to_-2": ["Hf7–O1 3.427 → 2.549", "O1–Ni1 1.945 → 2.774", "O7–Hf3 2.276 → 2.446", "O6–Hf2 2.122 → 2.279", "Hf6–Ni1 2.937 → 2.781", "Hf2–Ni1 2.612 → 2.461"], "columns": "atom | place at x = 0, in Å from the defect's middle | move to x = 1, in Å | moments at x = 0 and 1, in μB | Bader charges likewise", "nearest_atoms": ["Ni1 | 0.00 0.00 0.00 | -0.01 0.17 -0.11 | 0.65 0.00 | -0.01 -0.52", "O1 | 0.89 -1.32 -1.12 | 0.29 -0.59 -0.38 | 0.05 0.00 | -1.32 -1.37", "O2 | 1.29 1.51 -0.03 | 0.03 0.08 -0.02 | 0.01 0.00 | -1.35 -1.34", "O3 | -1.58 1.07 0.97 | 0.01 -0.05 -0.01 | 0.06 0.00 | -1.40 -1.39", "O4 | -1.11 1.11 -1.70 | -0.05 0.05 0.01 | 0.00 0.00 | -1.41 -1.40", "Hf1 | -0.92 -0.53 2.33 | 0.05 -0.01 -0.03 | 0.10 0.00 | 2.57 2.66", "Hf2 | 2.50 -0.08 -0.73 | -0.17 -0.14 0.01 | 0.00 0.00 | 2.70 2.55", "Hf3 | -0.52 -2.56 -0.14 | 0.16 0.05 -0.10 | 0.03 0.00 | 2.56 2.55", "Hf4 | -0.51 2.62 -0.27 | 0.01 0.04 0.00 | 0.00 0.00 | 2.72 2.68", "Hf5 | -2.63 -0.11 -0.65 | 0.00 0.01 -0.02 | 0.01 0.00 | 2.65 2.68", "Hf6 | -0.03 -0.51 -2.89 | 0.02 -0.03 0.10 | 0.00 0.00 | 2.76 2.65", "O5 | 1.15 -1.98 -3.64 | 0.03 0.17 -0.22 | 0.00 0.00 | -1.35 -1.33", "O6 | 4.02 1.07 -1.68 | -0.04 -0.02 0.01 | 0.00 0.00 | -1.41 -1.41", "O7 | -1.60 -4.23 0.97 | 0.00 -0.01 0.00 | 0.00 0.00 | -1.41 -1.40", "Hf7 | 2.85 -3.08 -3.31 | -0.14 0.09 0.08 | 0.00 0.00 | 2.77 2.77"]}, "curves_in_HSE06": {"columns": "x | Q in u½Å | the cell's energy in eV above its own minimum, of Ni_i(-1) | of Ni_i(-2). Brackets mark a point that the curve leaves out, as one charge's electrons are changing their state there or before it, and a dash one that wasn't obtained.", "points": ["-0.55 | -3.70 | 2.664 | (3.711)", "-0.44 | -2.94 | 1.453 | (2.558)", "-0.31 | -2.11 | 0.641 | (1.786)", "-0.20 | -1.36 | 0.233 | 1.379", "0.00 | 0.00 | 0.000 | 1.026", "0.14 | 0.96 | 0.077 | 0.894", "0.29 | 1.92 | 0.257 | 0.757", "0.43 | 2.88 | 0.481 | 0.581", "0.57 | 3.84 | 0.708 | 0.381", "0.71 | 4.81 | 0.928 | 0.191", "0.86 | 5.77 | 1.175 | 0.053", "1.00 | 6.73 | 1.482 | 0.000", "1.24 | 8.32 | (1.974) | 0.180", "1.42 | 9.58 | – | 0.635", "1.61 | 10.81 | – | 1.446", "1.78 | 11.96 | – | 2.667"]}, "host_crystal": {"primitive_cell_Å": ["5.1136 0.0000 -0.0068", "0.0000 5.1816 0.0000", "-0.8647 0.0000 5.2237"], "supercell_matrix": [[-1, 2, -1], [1, 2, 1], [2, -1, -1]], "nearest_image_Å": 12.4, "means_over_directions_in_r²SCAN": {"optical_permittivity": 4.55, "static_permittivity": 17.6, "mean_longitudinal_optical_phonon_meV": 83}, "masses_of_one_band_and_valley_in_HSE06": {"electron": {"density_of_states": 1.6, "harmonic_mean": 1.3}, "hole": {"density_of_states": 3.1, "harmonic_mean": 2.7}}}, "notes_on_the_results": {"notes_with_values_in_HSE06_unless_they_name_another_method": ["Ni_i(-1) is never the lowest charge (a negative U), by at least 0.15 eV: 0 and -2 are equal at 5.26 eV from the valence band's edge.", "At the other charge's structure Ni_i(-1) has a lower electronic state than the one whose values are given: by 0.14 eV in DD-r²SCAN (net spin 1 μB) and 0.10 eV in HISS (net spin 1 μB).", "At the other charge's structure Ni_i(-2) has a lower electronic state than the one whose values are given: by 0.12 eV in HSE06 (net spin 0 μB), 0.24 eV in DD-r²SCAN (net spin 0 μB) and 0.19 eV in HISS (net spin 2 μB).", "In HSE06, DD-r²SCAN, HISS and r²SCAN an atom moves by over 0.6 Å, so one straight vibration describes the change only roughly.", "In DD-r²SCAN the carrier changes its orbital on the defect between the minima. The curves keep to one orbital, so barriers beyond that change are less sure."]}, "run_times": ["HSE06 relaxation and search for lower electronic states in our DFT code, 3 runs (145 atoms): 35 to 56 s each on one H100.", "HSE06 in our DFT code: both charges' relaxations, the points of both curves, and the searches for lower electronic states (145 atoms): 334 s on one H100.", "HSE06 relaxation of the perfect supercell, and band edges in the primitive cell, in our DFT code (144 atoms): 19 s on one H200.", "HSE06 electron–phonon couplings with the band edges in our DFT code (145 atoms): 75 s on one H100.", "DD-r²SCAN in our DFT code: both charges' relaxations, the points of both curves, and the searches for lower electronic states (145 atoms): 426 s on one H100.", "DD-r²SCAN relaxation of the perfect supercell, and band edges in the primitive cell, in our DFT code (144 atoms): 17 s on one H200.", "HISS in our DFT code: both charges' relaxations, the points of both curves, and the searches for lower electronic states (145 atoms): 412 s on one H100.", "HISS relaxation of the perfect supercell, and band edges in the primitive cell, in our DFT code (144 atoms): 49 s on one H200.", "r²SCAN in our DFT code: both charges' relaxations, the points of both curves, and the searches for lower electronic states (145 atoms): 2,172 s on 32 vCPUs (AMD EPYC 9755).", "r²SCAN relaxation of the perfect supercell, and band edges in the primitive cell, in our DFT code (144 atoms): 20 s on 32 vCPUs (AMD EPYC)."]}